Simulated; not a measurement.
{"formula": "YAu2Al4", "space_group": "Pnma", "property": "Bader charges", "method": {"name": "r²SCAN, with Bader's analysis of the density", "program": "our DFT code", "known_error": "In our tests on over 100 crystals, our DFT code's and VASP's mean charges of an element differed by 0.01 e in the median, and by about 0.3 e at most, in perchlorates, where our DFT code's match a calculation with all the electrons."}, "notes": ["Sites are numbered by element in the order of the structure's list, and are given only where an element's atoms differ by 0.05 e or more.", "A Bader charge is not an oxidation state: in a salt it's usually smaller, and in an alloy it also counts how the atoms share the space.", "Our own script averages the atoms' charges, and gives any maximum of the density on a bond between two like atoms of a non-metal or metalloid to those atoms.", "Electrons between the atoms, as in an electride, count as an atom's unless the density has a maximum there.", "The values leave out spin–orbit coupling."], "structure": {"cell": {"a": 17.16, "b": 4.304, "c": 6.889}, "sites": [["Y", "4c", 0.1408, 0.25, 0.0152], ["Au", "4c", 0.2161, 0.25, 0.5385], ["Au", "4c", 0.4642, 0.25, 0.7488], ["Al", "4c", 0.0659, 0.25, 0.4731], ["Al", "4c", 0.3088, 0.25, 0.2357], ["Al", "4c", 0.3163, 0.25, 0.8322], ["Al", "4c", 0.4652, 0.25, 0.3602]], "relaxed_in": "r²SCAN", "starting_structure": "a calculated one from the Alexandria database"}, "values": {"mean_charges_e": {"Y": 1.57, "Au": -3.58, "Al": 1.4}, "charges_of_unlike_sites_e": {"Au1": -3.63, "Au2": -3.54, "Al1": 1.78, "Al2": 1.14, "Al3": 1.61, "Al4": 1.06}, "mean_basin_volumes_Å3": {"Y": 15.7, "Au": 35.4, "Al": 10.2}}, "ground_state": {"method": "r²SCAN", "program": "our DFT code", "energy_above_hull_meV_per_atom": 14, "magnetic_order": "none"}, "run_times": {"this_property": ["Our DFT code, r²SCAN single point with Bader charges (28 atoms, 160 k-points): 62 s on 16 vCPUs (Intel Xeon)."]}}